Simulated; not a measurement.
{"layers_of": "CN", "formula": "CN", "series": "Only the coverage changes.", "face": "tetragonal WSi₂(112)", "about": "Part of a network of reactions for the thermal atomic layer deposition of WSi2 on itself. The slab was cut from the crystal at rev-vdW-DF2's lattice (a = 3.226, c = 7.858 Å), and is 8.4 Å thick, with its lowest 57% of atoms held and Si outermost. In rev-vdW-DF2 it had the lowest surface energy of 19 endings of 9 low-index faces that aren't polar, each in its smallest cell, at chemical potentials midway between those of the film's equilibria with its two neighbouring solids. In rev-vdW-DF2's tests of this slab with Cl, CO and an adatom, a finer k-mesh than the energies' moved an energy of adsorption by up to 0.005 eV (0.3%), a wider cell (where the site was the same) by 0.04 eV (2.4%), and more held layers by 0.09 eV (5.5%), where the percentages are of those energies' mean size. Its outer atoms shift off their symmetric places, in patterns that lie within 0.02 eV a cell of one another. The film is taken to be this form of the crystal, though it may grow in another, or be amorphous.", "method": "Plane-wave PAW DFT in our DFT code. rev-vdW-DF2 made the structures and vibrations, from starts that learned potentials proposed, and r²SCAN+rVV10, optB88-vdW and RPBE are single points on those structures. optB88-vdW is close kin to rev-vdW-DF2, so their agreement shows little. RPBE has no dispersion, so it binds large fragments too weakly, to the slab and to each other. A star marks what is adsorbed. Energies are electronic, with no zero-point energy unless they say so. PET-MAD ran with D3 dispersion. The slab is W24Si60, with its lowest 48 atoms held, in a cell of 1.24 nm² by 25 Å, with a dipole correction. Its k-mesh is 2×2 shifted for structures and 3×3 for energies, which are extrapolated from a Gaussian smearing of 0.2 eV. Each energy had a search for lower electronic states. rev-vdW-DF2's also tested for a magnet, and the other methods have spin only where it found one. Each layer is the lowest that was found with every copy whole and touching the slab, and with no atom of the slab over about 1.8 Å from its site. It has to repeat with the cell, so an order that doesn't fit is missed. Copies may not come within bonding distance, of about 1.25 single bonds, except by metal, Si or B atoms, or as bare P. Nothing here tests a layer against breaking up, or against a compound of the film.", "known_errors": ["Against 9 binding energies of H, O and small molecules on Ru, Rh and Ir, derived from measurements, the mean absolute error was 0.33 eV (29% of the mean size) in rev-vdW-DF2, 0.49 (43%) in r²SCAN+rVV10, 0.33 (29%) in optB88-vdW and 0.29 (25%) in RPBE. In rev-vdW-DF2, all of them were too strong. RPBE's error is mostly that of NH₃ and two alkanes, which it binds too weakly or not at all. In rev-vdW-DF2, 7 differences between them of over 0.2 eV (0.61 on average) were 25% off, and 100% had the right sign. So rev-vdW-DF2 missed our pass mark (0.2 eV and 25%, with differences under 50% off and 85% right in sign). Trends between faces are barely tested. No measured case had a halogen, a precursor or a large ligand, or was on Mo or a compound.", "Against the 7 densest layers seen in vacuum on Ru and Rh, the mean absolute error was 0.10 of a layer (17% of the mean size) in rev-vdW-DF2, 0.14 (23%) in r²SCAN+rVV10, 0.10 (17%) in optB88-vdW and 0.08 (14%) in RPBE. Ours end where one more molecule binds by under 30 kT, partly at assumed temperatures, and Cl's and Br's were 56% and 31% too dense in rev-vdW-DF2, though slow sticking may limit the measured ones. Against 2 measured falls of binding with coverage on Ru, the mean absolute error was 0.18 eV (41% of the mean size) in rev-vdW-DF2, 0.15 (34%) in r²SCAN+rVV10, 0.18 (40%) in optB88-vdW and 0.07 (16%) in RPBE. So rev-vdW-DF2 met our pass mark (20% in the layers, and 0.2 eV and 50% in the falls). No measured case was of a large ligand, or on Mo or a compound.", "For 42 random fragments and faces, a search twice as long from another seed differed by 0.010 eV a copy on average over 216 counts (4% of their mean change with coverage), and 0.24 at worst, where no atom of the slab had moved by over 0.8 Å. Where one had, it was 0.037 eV a copy on average over 69 counts (11% of their mean change with coverage), and 0.23 at worst.", "In 54 random cases with no spin in the narrower cells, VASP's r²SCAN+rVV10 gave the changes in a copy's mean energy with coverage within 0.011 eV of this program's on average (2.4% of their mean size), and 0.05 eV at worst."], "search": "At each count the learned potential PET-MAD began 80 to 144 relaxations, of ordered and random arrangements and of changes to the lowest. Another learned potential also ranked the lowest, with short anneals. DFT relaxed up to 4 of each count, and a lower one may exist.", "reaction": "CH4(g) + NH3(g) → CN* + 3.5 H2(g)", "how_to_read": "A further copy's energy is the mean for those added since the row before. Structures have z from the clean slab's highest atom. Only the last listed copy vibrates, with everything else still, and it needn't be a typical one.", "clean_face_in_rev-vdW-DF2": {"sides_Å": [[12.88, 0.0], [-3.26, 9.66]], "repeats_of_its_smallest_cell": 6, "work_function_eV": 4.63, "highest_atoms_Å": "Si 4.67 4.68 -1.62; Si 7.90 1.46 -1.62; Si 11.11 4.68 -1.62; Si 1.46 1.46 -1.62; Si 1.44 7.89 -1.62; Si 7.88 7.90 -1.62; W 7.12 3.92 -1.21; W 10.36 0.70 -1.21; W 0.68 3.92 -1.21; W 3.92 0.70 -1.21; W 3.89 7.14 -1.21; W 10.33 7.14 -1.21; Si 6.29 6.27 -0.50; Si 9.53 3.05 -0.50; Si -0.15 6.27 -0.50; Si 3.09 3.05 -0.50; Si 3.06 9.49 -0.50; Si 9.50 9.49 -0.50; Si 5.70 2.22 0.00; Si 5.67 8.66 0.00; Si 12.14 2.22 0.00; Si -0.76 8.66 0.00; Si 2.47 5.44 0.00; Si 8.91 5.44 0.00"}, "layers": [{"copies": 1, "per_nm²": 0.8, "each_further_copy_eV": {"rev-vdW-DF2": 2.28, "r²SCAN+rVV10": 2.54, "optB88-vdW": 2.11, "RPBE": 2.48, "range": "0.43 eV, 18% of their mean size (0.43 eV without RPBE)", "signs": "agree"}, "in_rev-vdW-DF2": {"copies_by_their_bonds": {"C to 1 Si": 1}, "bonds_to_the_slab_Å": {"C–Si": "1.86"}, "mean_bader_charge_e": -0.86, "work_function_eV": 5.4, "largest_move_of_a_slab_atom_Å": 0.08, "the_last_copy's_wavenumbers_cm-1": "51 58 289 322 405 2163", "structure_Å": "C 5.58 8.65 1.93; N 5.55 8.70 3.10"}}, {"copies": 4, "per_nm²": 3.2, "each_further_copy_eV": {"rev-vdW-DF2": 2.48, "r²SCAN+rVV10": 2.75, "optB88-vdW": 2.34, "RPBE": 2.77, "range": "0.43 eV, 17% of their mean size (0.41 eV without RPBE)", "signs": "agree"}, "mean_of_all_copies_eV": {"rev-vdW-DF2": 2.43, "r²SCAN+rVV10": 2.7, "optB88-vdW": 2.28, "RPBE": 2.7}, "in_rev-vdW-DF2": {"copies_by_their_bonds": {"C to 1 Si": 3, "C to 1 Si and 1 W; N to 1 Si": 1}, "bonds_to_the_slab_Å": {"C–Si": "1.84 to 1.97", "C–W": "2.04", "N–Si": "1.85"}, "to_the_nearest_other_copy_Å": "3.22 to 4.66", "mean_bader_charge_e": -0.91, "work_function_eV": 6.81, "largest_move_of_a_slab_atom_Å": 0.33, "the_last_copy_is_bonded": "C to 1 Si", "the_last_copy's_wavenumbers_cm-1": "47 61 274 318 416 2168", "structure_Å": "C 12.00 2.24 1.93; N 11.99 2.29 3.10; C 5.59 2.20 1.95; N 5.49 2.28 3.10; C 3.39 6.63 0.81; N 2.82 5.95 1.66; C 5.67 8.60 1.94; N 5.60 8.59 3.11"}}, {"copies": 6, "per_nm²": 4.8, "mean_of_all_copies_eV": {"rev-vdW-DF2": 2.45, "r²SCAN+rVV10": 2.72, "optB88-vdW": 2.31, "RPBE": 2.82}, "in_rev-vdW-DF2": {"copies_by_their_bonds": {"C to 1 Si and 1 W; N to 1 Si": 3, "C to 1 Si": 3}, "bonds_to_the_slab_Å": {"C–Si": "1.84 to 2.36", "C–W": "2.01 to 2.05", "N–Si": "1.76 to 1.87"}, "to_the_nearest_other_copy_Å": "3.12 to 4.49", "mean_bader_charge_e": -0.98, "work_function_eV": 6.82, "largest_move_of_a_slab_atom_Å": 1.34, "the_last_copy_is_bonded": "C to 1 Si", "the_last_copy's_wavenumbers_cm-1": "46 57 274 318 417 2170", "structure_Å": "C 0.19 9.89 0.83; N -0.33 9.15 1.66; C 12.01 2.19 1.94; N 12.00 2.27 3.10; C 5.63 2.17 1.96; N 5.42 2.25 3.10; C 3.24 6.39 0.55; N 2.74 5.80 1.51; C 9.81 6.61 0.81; N 9.28 5.91 1.67; C 5.69 8.55 1.96; N 5.63 8.54 3.12"}}, {"copies": 8, "per_nm²": 6.4, "mean_of_all_copies_eV": {"rev-vdW-DF2": 2.6, "r²SCAN+rVV10": 2.89, "optB88-vdW": 2.45, "RPBE": 3.11}, "in_rev-vdW-DF2": {"copies_by_their_bonds": {"C to 1 Si": 3, "C to 1 Si and 1 W; N to 1 Si": 3, "C to 2 Si; N to 2 Si": 1, "C to 3 Si and 1 W; N to 1 Si and 1 W": 1}, "bonds_to_the_slab_Å": {"C–Si": "1.84 to 2.26", "C–W": "2.00 to 2.14", "N–Si": "1.75 to 1.89", "N–W": "2.41"}, "to_the_nearest_other_copy_Å": "2.86 to 3.07", "mean_bader_charge_e": -1.36, "work_function_eV": 6.79, "largest_move_of_a_slab_atom_Å": 1.45, "the_last_copy_is_bonded": "C to 1 Si", "the_last_copy's_wavenumbers_cm-1": "59 71 281 326 417 2176", "structure_Å": "C 0.65 8.97 2.31; N 1.35 8.90 3.24; C 6.85 4.97 0.45; N 6.51 5.91 1.15; C 8.33 -0.13 1.97; N 8.27 0.15 3.10; C 3.32 6.44 0.64; N 3.00 5.58 1.44; C 0.91 1.10 0.93; N 1.21 -0.19 1.21; C 0.19 4.83 0.45; N -0.20 5.69 1.21; C 7.04 8.56 0.05; N 8.02 9.17 0.76; C 9.49 5.16 2.01; N 9.54 5.20 3.17"}}, {"copies": 10, "per_nm²": 8.0, "mean_of_all_copies_eV": {"rev-vdW-DF2": 2.67, "r²SCAN+rVV10": 2.97, "optB88-vdW": 2.5, "RPBE": 3.17}, "in_rev-vdW-DF2": {"copies_by_their_bonds": {"C to 1 Si": 5, "C to 1 Si and 1 W; N to 1 Si": 2, "C to 1 W; N to 1 Si": 1, "C to 3 Si and 1 W; N to 1 Si and 1 W": 1, "C to 2 Si; N to 2 Si": 1}, "bonds_to_the_slab_Å": {"C–Si": "1.83 to 2.21", "C–W": "1.97 to 2.15", "N–Si": "1.73 to 1.89", "N–W": "2.35"}, "to_the_nearest_other_copy_Å": "2.86 to 3.18", "mean_bader_charge_e": -1.22, "work_function_eV": 7.46, "largest_move_of_a_slab_atom_Å": 1.5, "the_last_copy_is_bonded": "C to 2 Si; N to 2 Si", "the_last_copy's_wavenumbers_cm-1": "333 398 515 609 784 1285", "structure_Å": "C 11.66 3.03 1.90; N 11.41 3.57 2.91; C 5.24 2.55 1.85; N 4.82 2.97 2.86; C 0.45 9.42 2.59; N 1.01 9.36 3.61; C 0.31 4.96 0.32; N -0.01 5.81 1.13; C 3.30 6.49 0.67; N 2.99 5.62 1.45; C 7.10 8.52 -0.01; N 8.01 9.24 0.73; C 6.83 4.90 0.43; N 6.56 5.86 1.13; C 8.61 2.49 1.96; N 8.18 2.44 3.05; C 5.10 8.92 2.04; N 4.98 8.67 3.17; C 0.96 1.44 0.91; N 1.19 0.14 1.05"}}, {"copies": 12, "per_nm²": 9.6, "mean_of_all_copies_eV": {"rev-vdW-DF2": 2.69, "r²SCAN+rVV10": 3.01, "optB88-vdW": 2.52, "RPBE": 3.22}, "in_rev-vdW-DF2": {"copies_by_their_bonds": {"C to 1 Si": 7, "C to 2 Si and 3 W; N to 2 Si and 1 W": 1, "C to 1 Si and 1 W; N to 2 Si": 1, "C to 1 W; N to 1 Si": 1, "C to 2 Si and 1 W; N to 1 Si": 1, "C to 1 Si and 1 W; N to 2 Si and 1 W": 1}, "bonds_to_the_slab_Å": {"C–Si": "1.81 to 2.42", "C–W": "2.01 to 2.60", "N–Si": "1.79 to 1.83", "N–W": "2.24 to 2.28"}, "to_the_nearest_other_copy_Å": "2.61 to 3.08", "copies_under_a_slab_atom": 2, "mean_bader_charge_e": -1.28, "work_function_eV": 7.44, "largest_move_of_a_slab_atom_Å": 1.68, "the_last_copy_is_bonded": "C to 1 Si and 1 W; N to 2 Si and 1 W", "the_last_copy's_wavenumbers_cm-1": "286 421 537 670 681 1061", "structure_Å": "C 4.51 3.03 -1.27; N 3.93 2.60 0.01; C 6.70 2.30 0.20; N 7.29 1.13 -0.10; C 5.09 2.42 2.88; N 5.18 2.87 3.95; C -1.35 7.66 2.46; N -1.82 7.41 3.49; C 2.24 2.25 1.98; N 2.35 1.25 2.57; C 1.91 6.45 2.01; N 1.63 7.05 2.97; C 5.13 8.74 1.96; N 4.67 9.02 3.00; C 9.98 2.08 0.28; N 9.75 3.12 0.84; C 7.77 9.23 0.71; N 8.17 8.47 1.57; C 12.25 2.02 2.02; N 12.01 2.06 3.16; C 8.43 5.70 2.19; N 8.25 4.85 2.98; C 0.40 9.19 0.28; N 1.64 9.81 0.66"}}, {"copies": 14, "per_nm²": 11.3, "mean_of_all_copies_eV": {"rev-vdW-DF2": 2.72, "r²SCAN+rVV10": 3.05, "optB88-vdW": 2.56, "RPBE": 3.3}, "in_rev-vdW-DF2": {"copies_by_their_bonds": {"C to 1 Si": 6, "C to 2 Si and 1 W; N to 2 Si": 1, "C to 1 Si and 1 W; N to 2 Si": 1, "C to 1 Si; N to 1 Si": 1, "C to 1 W; N to 1 Si": 1, "C to 1 Si and 1 W; N to 1 Si and 1 W": 1, "C to 2 Si and 3 W; N to 2 Si and 1 W": 1, "C to 3 Si; N to 2 Si": 1, "C to 1 Si and 1 W": 1}, "bonds_to_the_slab_Å": {"C–Si": "1.82 to 2.33", "C–W": "2.03 to 2.62", "N–Si": "1.73 to 1.85", "N–W": "2.26 to 2.27"}, "to_the_nearest_other_copy_Å": "2.68 to 3.20", "copies_under_a_slab_atom": 2, "mean_bader_charge_e": -1.42, "work_function_eV": 7.73, "largest_move_of_a_slab_atom_Å": 1.57, "the_last_copy_is_bonded": "C to 1 Si and 1 W", "the_last_copy's_wavenumbers_cm-1": "127 172 353 376 425 1986", "structure_Å": "C 6.94 8.93 0.56; N 8.00 8.42 1.21; C 2.13 6.32 1.94; N 2.32 6.77 3.00; C 4.96 1.45 2.85; N 4.91 0.74 3.77; C 6.75 2.34 0.25; N 7.26 1.14 -0.04; C 5.59 5.08 1.28; N 5.25 4.15 1.96; C 10.00 2.15 0.17; N 9.74 3.18 0.74; C 0.51 9.10 0.39; N 1.71 9.55 0.60; C 8.50 5.67 2.31; N 8.46 4.92 3.20; C -0.83 2.01 2.02; N -1.05 1.76 3.14; C 4.49 2.99 -1.21; N 3.96 2.52 0.09; C 1.26 1.22 0.25; N 1.08 -0.06 0.80; C -1.13 7.73 2.69; N -1.29 7.54 3.83; C 2.32 3.16 2.35; N 2.36 3.34 3.50; C -0.33 4.61 0.71; N -0.85 5.03 1.70"}}, {"copies": 16, "per_nm²": 12.9, "mean_of_all_copies_eV": {"rev-vdW-DF2": 2.74, "r²SCAN+rVV10": 3.06, "optB88-vdW": 2.58, "RPBE": 3.32}, "in_rev-vdW-DF2": {"copies_by_their_bonds": {"C to 1 Si": 8, "C to 1 Si and 1 W; N to 1 Si": 2, "C to 2 Si and 3 W; N to 2 Si and 1 W": 1, "C to 3 Si; N to 2 Si and 1 W": 1, "C to 1 Si and 1 W; N to 2 Si": 1, "C to 1 Si; N to 1 Si": 1, "C to 2 Si and 1 W": 1, "C to 1 Si and 1 W; N to 2 Si and 1 W": 1}, "bonds_to_the_slab_Å": {"C–Si": "1.82 to 2.39", "C–W": "2.01 to 2.68", "N–Si": "1.74 to 2.06", "N–W": "2.19 to 2.54"}, "to_the_nearest_other_copy_Å": "2.57 to 3.00", "copies_under_a_slab_atom": 2, "mean_bader_charge_e": -1.28, "work_function_eV": 8.12, "largest_move_of_a_slab_atom_Å": 1.52, "the_last_copy_is_bonded": "C to 1 Si and 1 W; N to 2 Si and 1 W", "the_last_copy's_wavenumbers_cm-1": "273 466 501 641 742 1234", "structure_Å": "C 4.40 3.02 -1.23; N 3.84 2.50 0.02; C 1.11 0.95 -0.01; N 0.97 -0.43 0.41; C 6.69 2.34 0.17; N 7.30 1.17 -0.09; C 5.49 1.42 2.97; N 5.83 0.95 3.98; C -0.92 7.68 2.59; N -0.92 7.30 3.69; C 2.35 2.19 2.29; N 2.58 1.63 3.29; C 2.00 5.28 2.00; N 1.86 4.95 3.11; C 5.65 8.91 1.90; N 5.52 9.51 2.89; C 5.37 4.95 1.54; N 5.02 3.88 1.91; C -0.55 4.42 0.59; N -1.29 4.87 1.44; C 9.83 1.62 0.38; N 9.43 2.54 1.04; C 8.57 8.36 2.12; N 8.55 8.22 3.28; C 12.11 1.95 1.97; N 12.04 1.97 3.13; C 8.88 5.46 2.24; N 7.96 5.13 2.89; C 3.35 7.51 1.03; N 3.01 7.80 2.12; C 0.52 9.22 0.28; N 1.69 9.90 0.54"}}, {"copies": 18, "per_nm²": 14.5, "mean_of_all_copies_eV": {"rev-vdW-DF2": 2.93, "r²SCAN+rVV10": 3.27, "optB88-vdW": 2.75, "RPBE": 3.5}, "in_rev-vdW-DF2": {"copies_by_their_bonds": {"C to 1 Si": 12, "C to 2 Si and 1 W; N to 1 Si and 1 W": 2, "C to 3 Si and 1 W; N to 2 Si": 2, "C to 2 Si and 1 W; N to 2 Si": 2}, "bonds_to_the_slab_Å": {"C–Si": "1.82 to 2.23", "C–W": "2.08 to 2.27", "N–Si": "1.73 to 1.83", "N–W": "2.02"}, "to_the_nearest_other_copy_Å": "2.72 to 2.89", "mean_bader_charge_e": -1.39, "work_function_eV": 9.16, "largest_move_of_a_slab_atom_Å": 1.49, "the_last_copy_is_bonded": "C to 1 Si", "the_last_copy's_wavenumbers_cm-1": "115 129 309 323 432 2180", "structure_Å": "C 0.82 8.49 -0.18; N 1.69 9.47 0.37; C 3.26 8.33 2.56; N 3.47 8.06 3.67; C 7.26 8.49 -0.18; N 8.13 9.47 0.37; C 6.34 8.18 2.58; N 6.75 8.42 3.65; C 3.89 5.01 0.08; N 3.84 3.66 0.31; C 10.33 5.01 0.08; N 10.28 3.66 0.31; C 8.39 5.73 2.01; N 8.31 5.49 3.15; C 5.46 5.29 2.29; N 5.12 5.02 3.37; C 12.07 2.02 1.85; N 12.25 1.59 2.92; C 2.12 0.87 -0.20; N 1.57 -0.11 0.59; C -0.10 8.19 2.58; N 0.31 8.42 3.65; C 2.26 2.46 2.24; N 2.45 2.15 3.35; C -0.98 5.29 2.29; N -1.32 5.02 3.37; C 9.70 8.33 2.56; N 9.91 8.06 3.67; C 1.95 5.73 2.01; N 1.87 5.49 3.15; C 8.56 0.87 -0.21; N 8.01 -0.11 0.59; C 8.70 2.46 2.24; N 8.89 2.15 3.35; C 5.63 2.02 1.85; N 5.81 1.59 2.92"}}], "denser_layers": "With 19 copies PET-MAD's relaxations left no such layer: two copies came within bonding distance (24 starts); one of the slab's atoms left its site (8 starts). DFT didn't try that count. So the last row is where the search ended, and a real layer may saturate before or after it.", "unevenness": "In rev-vdW-DF2 these counts lie above patches of a thinner and a denser layer: 8 (0.27 eV a cell), 10 (0.31 eV a cell). Either the copies gather into islands, or the denser layer rebuilds the face, or the cell or the search missed a lower arrangement.", "lower_structures": ["In rev-vdW-DF2, with 18 in the cell, a start in which one of the slab's atoms left its site ended 1.98 eV a cell lower, so that layer is at best metastable."], "whether_the_methods_agree_on_further_copies": {"margin_eV": 0.05, "on_each_member's_sign": {"agree": 2, "disagree": 0}, "on_each_pair's_order": {"agree": 1, "disagree": 0}}, "doubts": ["Some of these results are doubtful; see the notes after them."], "notes_on_the_results": {"doubts": ["With 6, 8, 10, 12, 14, 16, 18 in the cell, atoms of the slab move by up to 1.7 Å, which the listed structures don't show. So those energies include a lifting of atoms or a rebuilding of the face, which wasn't searched for itself. They can lie several eV a cell above the lowest, so no further copy's energy is listed between such a row and the next."]}, "run_times": ["a search for a fragment's layers with the learned potential PET-MAD (132 atoms): 8,494 s on 16 vCPUs (AMD EPYC).", "anneals by molecular dynamics, and relaxations with a learned potential, and not DFT, 9 runs (86 to 120 atoms): 79 to 134 s each on one shared H100.", "relaxations with a learned potential, and not DFT, 9 runs (86 to 120 atoms): 1 to 5 s each on one shared H100.", "rev-vdW-DF2 relaxation of a slab in our DFT code, 38 runs (84 to 120 atoms): 26 to 381 s each on 16 vCPUs (AMD EPYC, Intel Xeon).", "rev-vdW-DF2 single point on a slab in our DFT code, with a search for lower electronic states, 11 runs (84 to 120 atoms): 16 to 371 s each on 16 vCPUs (AMD EPYC).", "r²SCAN+rVV10 single point on a slab in our DFT code, with a search for lower electronic states, 10 runs (84 to 120 atoms): 82 to 308 s each on 16 vCPUs (AMD EPYC, Intel Xeon).", "optB88-vdW single point on a slab in our DFT code, with a search for lower electronic states, 10 runs (84 to 120 atoms): 29 to 72 s each on 16 vCPUs (AMD EPYC).", "RPBE single point on a slab in our DFT code, with a search for lower electronic states, 10 runs (84 to 120 atoms): 19 to 71 s each on 16 vCPUs (AMD EPYC).", "rev-vdW-DF2 force constants of an adsorbate by finite differences in our DFT code, 9 runs (86 to 120 atoms): 139 to 345 s each on 16 vCPUs (AMD EPYC)."]}